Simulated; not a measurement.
{"formula": "Pt2InSb", "space_group": "P-6m2", "property": "electric field gradients and quadrupole couplings", "method": {"name": "r²SCAN", "program": "dft", "known_error": "These runs use's own PAW data, which differ from the ground state's."}, "notes": ["The gradients are for atoms at rest. Vzz is the tensor's principal value of largest size. A coupling is the size of eQVzz/h, for the isotope's tabulated quadrupole moment Q (Stone, IAEA, INDC(NDS)-0833, 2021).", "Spin–orbit coupling is left out, which can move the gradients at and beside Pt, In and Sb. In our tests it moved some heavy elements' by next to nothing, and Bi's in Bi₂Se₃ by over half.", "We haven't compared a gradient at Pt with measurement, so the known error doesn't cover it."], "caution": "Some of these results are doubtful; see the notes after them.", "values": {"sites": {"Pt": {"Vzz_1e21_V_per_m2": -21.4, "asymmetry": 0.0, "Vzz_axis": "along c (towards a neighbouring Pt)"}, "In": {"Vzz_1e21_V_per_m2": 8.99, "asymmetry": 0.0, "isotope": "115In", "quadrupole_coupling_size_MHz": 168, "highest_NQR_line_MHz": 28.0}, "Sb": {"Vzz_1e21_V_per_m2": 1.73, "asymmetry": 0.0, "isotope": "121Sb", "quadrupole_coupling_size_MHz": 22.8, "highest_NQR_line_MHz": 6.83}}}, "structure": {"cell": {"a": 4.145, "c": 5.481}, "sites": [["Pt", "2g", 0, 0, 0.2514], ["In", "1c", "1/3", "2/3", 0], ["Sb", "1f", "2/3", "1/3", 0.5]], "relaxed_in": "r²SCAN", "starting_structure": "a calculated one, made by putting other elements into a structure from the Materials Project or the Crystallography Open Database and relaxing it with the learned potential PET-OMat"}, "ground_state": {"method": "r²SCAN", "program": "dft", "energy_above_hull_meV_per_atom": 0, "magnetic_order": "none"}, "notes_on_the_results": {"notes": ["By Löwdin's projections in the DFT code, Pt's d orbitals hold 9.06 electrons, and dxy + dx²−y² − (dxz + dyz)/2 − dz² is +0.10, with z along the axis of Vzz. These counts move charge from anions to cations, so they compare only between sites with like neighbours, and to about 0.03 electron. A positive imbalance makes Vzz more positive, but uneven p orbitals, which aren't counted, often outweigh it.", "The gradient at Pt is what is left of large parts that cancel.", "At In and Sb, a coarser mesh of k-points may change the gradient by up to a quarter, or by 0.04 × 10²¹ V/m² where it is small."]}, "run_times": {"this_property": ["r²SCAN single point with electric field gradients (4 atoms, 15,309 k-points): 76 s on 4 vCPUs (Intel Xeon).", "r²SCAN single point with electric field gradients on a coarser k-mesh as a check (4 atoms, 6,000 k-points): 29 s on 4 vCPUs (Intel Xeon).", "r²SCAN single point (4 atoms, 3,072 k-points): 26 s on 4 vCPUs (AMD EPYC).", "Together these used 8.7 vCPU-minutes."]}}